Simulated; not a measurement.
{"formula": "Li13Cd3", "space_group": "Amm2", "property": "orbital make-up of the electronic states", "method": {"name": "r²SCAN, with Löwdin's projections of the states", "program": "our DFT code", "known_error": "In our tests on 61 crystals, our DFT code and VASP agreed within 0.05 eV on a centre and 1 point on a share nine times in ten, but another choice of orbitals often changes a share by 10 to 60% of itself, and typically moves a centre by 0.1 eV, or by 0.3 for an early metal's d and 0.7 for a metal's p."}, "notes": ["Our DFT code projects the states on free atoms' orbitals, made orthogonal by Löwdin's method, and our own script averages over energy, so counts and shares are approximate.", "A shell's centre is the mean energy of the middle 80% of its filled states, over all its element's atoms, and its marks are the means around their 10% and 90% points. Its count includes its share of the bonds, so a formally empty shell has one too.", "In our tests against measurement (in arXiv:1505.05245 and arXiv:2007.11150), r²SCAN put the d states of Zn and Cd 1.6 to 3.2 eV too high.", "Energies are from the Fermi level, and states are counted down to −17 eV. A shell may have gaps between its marks, so its centre is a mean and needn't be a level. Weight in a distant band can pull a mark far out, and the centre too.", "Densities of states are of both spins, and are converged to about 5%, except beside narrow peaks and in dips. Those at the Fermi level are averaged over about 0.1 eV, so beside a steep edge they take in its tail."], "caution": "Some of these results are doubtful; see the notes after them.", "structure": {"cell": {"a": 8.785, "b": 7.974, "c": 8.676}, "sites": [["Li", "2a", 0, 0, 0], ["Li", "2a", 0, 0, 0.4707], ["Li", "2b", 0.5, 0, 0.4727], ["Li", "4c", 0.2579, 0, 0.7428], ["Li", "4d", 0, 0.2496, 0.2352], ["Li", "4e", 0.5, 0.2437, 0.235], ["Li", "8f", 0.2561, 0.2494, 0.9856], ["Cd", "2b", 0.5, 0, 0.9841], ["Cd", "4c", 0.2483, 0, 0.2351]], "relaxed_in": "r²SCAN", "starting_structure": "a calculated one from the Alexandria database"}, "values": {"filled_shells": {"Cd 4d": {"electrons_per_atom": 10.0, "centre_eV": -8.91, "lower_mark_eV": -9.1, "upper_mark_eV": -8.7}}, "states_at_the_fermi_level_per_eV_per_atom": 0.39, "mean_states_per_eV_per_atom_in_ranges_from_the_fermi_level": {"−1.5 to 0 eV": 0.35, "−0.3 to 0 eV": 0.38, "0 to 0.3 eV": 0.39, "0 to 1.5 eV": 0.34}, "shares_at_the_fermi_level_percent": {"the rest": 100}, "states_at_the_fermi_level_per_eV_per_atom_of_its_element": {"Cd 4d": 0.005}}, "ground_state": {"method": "r²SCAN", "program": "our DFT code", "energy_above_hull_meV_per_atom": 12, "magnetic_order": "none"}, "notes_on_the_results": {"notes": ["Within 1.5 eV of the Fermi level the density of states, per eV and atom and averaged over about 0.1 eV, is highest (0.42) at −0.40 eV. Within 1.5 eV of the Fermi level it is lowest (0.28) at −1.35 eV.", "The rest of the states lies in shells that aren't named, such as most elements' outer s, or in no orbital, as between the atoms. At the Fermi level it is so large that the named shells are a poor description. Most metals' empty p shells aren't projected on, so their neighbours' counts and shares take in part of that weight."]}, "run_times": {"this_property": ["Our DFT code, r²SCAN single point with density of states (16 atoms, 144 k-points, 968-point k-mesh for the density of states): 58 s on 16 vCPUs (Intel Xeon)."]}}